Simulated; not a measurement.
{"material": "amorphous Ti₅₁Bi₄₉ oxide", "nominal_atomic_percent": {"Bi": 17.79, "O": 63.7, "Ti": 18.51}, "how_its_cells_were_made": "The learned potential PET-MAD-S 1.6 cooled 6 melts of about 101 atoms (starting temperature 3500 to 3800 K) at 77 to 83 K/ps, with its pressure corrected to DFT's, to 45% of their starting temperature, and then to 300 K in a few ps. VASP, in r²SCAN+rVV10 without spin, then relaxed each glass's atoms and volume at 0 K. Springs kept the hot anions from pairing. So fast a quench leaves more disorder than a real glass has, and the composition may really crystallise or unmix.", "cell": "Number 6 of 6. One cell's values scatter about the glass's.", "atoms_in_the_cell": {"Bi": 18, "O": 63, "Ti": 18}, "structure": {"method": "A learned potential's quench, last relaxed in r²SCAN+rVV10 by our DFT code.", "cubic_cell_side_angstrom": 11.079, "positions_angstrom": {"Bi": [[1.56, 9.12, 5.1], [1.88, 1.42, 6.69], [8.78, 6.32, 5.4], [2.55, 10.21, 0.9], [7.29, 7.73, 9.32], [7.87, 3.09, 4.62], [5.35, 8.48, 3.8], [7.71, 0.41, 9.78], [9.57, 2.79, 1.21], [5.83, 2.86, 0.92], [5.22, 5.68, 6.46], [7.79, 6.11, 1.37], [0.27, 5.18, 10.32], [1.52, 5.99, 7.21], [3.61, 3.88, 9.13], [4.11, 6.42, 0.78], [2.28, 2.81, 1.51], [0.42, 0.96, 9.87]], "O": [[2.86, 1.87, 8.73], [1.49, 6.83, 2.28], [3.7, 5.03, 5.04], [5.71, 5.09, 1.05], [6.7, 5.58, 8.81], [9.18, 7.58, 8.1], [0.08, 10.1, 0.35], [5.35, 8.09, 8.12], [10.21, 5.18, 1.62], [8.83, 1.36, 6.74], [7.68, 9.58, 2.43], [1.47, 0.48, 2.4], [11.07, 10.14, 8.62], [5.84, 0.48, 3.62], [6.17, 9.93, 5.88], [7.9, 2.82, 8.79], [3.39, 0.92, 0.15], [1.57, 4.42, 8.78], [2.21, 3.96, 3.42], [9.37, 0.58, 2.02], [2.84, 4.65, 0.44], [0.52, 0.33, 5.08], [9.77, 7.83, 1.52], [4.86, 3.56, 7.3], [7.54, 3.86, 6.64], [4.35, 10.92, 7.57], [3.72, 1.76, 5.19], [0.31, 8.45, 6.75], [11.07, 2.02, 7.98], [6.68, 0.42, 0.94], [2.59, 10.04, 9.62], [2.69, 9.04, 7.01], [6.34, 7.71, 0.5], [1.62, 3.34, 5.95], [6.36, 1.28, 6.29], [7.88, 3.93, 0.18], [4.29, 2.83, 2.44], [5.48, 10.18, 10.13], [8.32, 5.01, 3.86], [9.82, 4.5, 8.77], [3.55, 5.81, 7.76], [8.29, 9.66, 10.9], [10.83, 2.46, 3.4], [0.36, 5.45, 4.18], [3.84, 10.0, 4.8], [4.04, 6.65, 2.89], [8.32, 0.01, 4.37], [5.8, 3.63, 4.52], [10.0, 7.5, 4.13], [8.61, 6.25, 10.48], [9.04, 9.38, 5.84], [2.17, 7.06, 5.09], [7.49, 7.72, 4.33], [10.41, 9.76, 3.14], [4.61, 9.53, 1.62], [8.2, 10.2, 7.99], [0.35, 3.15, 11.02], [4.7, 7.66, 5.62], [1.39, 7.3, 9.0], [5.53, 1.74, 9.16], [7.36, 2.43, 2.37], [9.53, 1.35, 10.49], [10.07, 3.73, 5.89]], "Ti": [[4.67, 9.1, 6.9], [4.18, 0.46, 9.28], [8.81, 9.13, 3.97], [9.67, 9.66, 1.15], [6.39, 2.63, 7.54], [2.44, 5.93, 3.74], [9.81, 9.11, 7.54], [8.08, 4.65, 9.52], [10.79, 6.59, 2.57], [1.55, 9.02, 8.49], [4.08, 3.35, 4.27], [7.86, 10.96, 6.24], [4.98, 0.35, 5.15], [11.03, 0.51, 3.37], [7.51, 0.48, 2.63], [0.41, 3.7, 4.61], [9.54, 2.92, 7.49], [6.13, 9.63, 0.65]]}}, "density": {"method": "The volume that VASP's r²SCAN+rVV10 gave after the learned potential's quench.", "known_error": "It was 4% from the measured density (root mean square) in 45 oxide glasses and dense films.", "g_per_cm3": 6.88}, "thermal_conductivity": {"method": "Calculated by the harmonic theory of Allen and Feldman, in r²SCAN+rVV10 without spin, by our plane-wave PAW DFT code. That relaxed the cell's atoms again at its volume, to 0.003 eV/Å, and found its force constants by perturbation theory, at 500 eV and Γ. They were interpolated to 4×4×4 wavevectors, with the long-ranged forces of the Born charges. A mode's diffusivity sums its couplings to the others by the heat flux, and we gave that sum's delta function a Gaussian's standard deviation of 1 meV, which is four spacings of the lower half of the modes. The modes have Bose–Einstein statistics, and the structure is frozen at every temperature. Anharmonicity, the long free paths of sound waves, any electrons' heat and a film's interfaces are left out.", "known_error": "It usually reads low, and it failed its check on films. For about 55 bulk oxide glasses at room temperature, it gave a median 0.8 of the measured value, and 0.65 to 1.1 for eight in ten. About a quarter of those were measured as diffusivities, which we multiplied by our own heat capacities. For 19 oxide and nitride films the median was 0.8 too, but that range was 0.5 to 1.6, and it predicted the changes between one laboratory's films no better than assuming none. In–Zn and In–Ga–Zn oxides read 0.45 to 0.75, and no oxide of Hf or Zr could be checked. Other temperatures are nearly unchecked, and the cold values can be much lower still, as Si₃N₄'s was at 100 K.", "at_300_k_w_per_m_k": 0.794, "along_x_y_and_z_at_300_k_w_per_m_k": [0.819, 0.783, 0.779], "by_temperature_w_per_m_k": {"100 K": 0.374, "150 K": 0.534, "200 K": 0.652, "250 K": 0.735, "300 K": 0.794, "400 K": 0.867, "500 K": 0.907, "600 K": 0.931}}, "dielectric_response": {"method": "Perturbation theory in r²SCAN+rVV10 by our DFT code, on a shifted 2×2×2 mesh, with the ions' part from the harmonic modes at Γ. One soft mode can dominate that part in a cell.", "known_error": "These weren't themselves checked against measurements. In 356 oxide cells both constants were a median 2% above those of a method in VASP, whose static constant erred by about 25% against measured oxides. That one was 1.6 to 1.8 times too high for five of nine films with much La or Zr, and only 0.4 to 0.6 of the four highest measured constants, those of Nb₂O₅, SrTa₂O₆, LaLuO₃ and a bismuth borate.", "electronic_dielectric_constant": 5.7, "static_dielectric_constant": 44.8, "mean_born_charges_e": {"Bi": 4.5, "O": -2.74, "Ti": 5.09}}, "run_times": ["r²SCAN+rVV10 relaxation, perturbation theory with a field and Allen–Feldman sums in our DFT code (99 atoms): 634 s on 16 vCPUs (AMD EPYC)."]}